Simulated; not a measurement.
{"formula": "C15H17N5O2", "space_group": "P-1", "property": "Bader charges", "method": {"name": "r²SCAN+rVV10, with Bader's analysis of the density", "program": "our DFT code", "known_error": "In our tests on over 100 crystals, our DFT code's and VASP's mean charges of an element differed by 0.01 e in the median, and by about 0.3 e at most, in perchlorates, where our DFT code's match a calculation with all the electrons."}, "notes": ["Sites are numbered by element in the order of the structure's list, and are given only where an element's atoms differ by 0.05 e or more.", "A Bader charge is not an oxidation state: in a salt it's usually smaller, and in an alloy it also counts how the atoms share the space.", "Our own script averages the atoms' charges, and gives any maximum of the density on a bond between two like atoms of a non-metal or metalloid to those atoms.", "The remaining notes are on the crystal's structure and ground state.", "In a crystal of molecules, the gap in r²SCAN+rVV10 was typically 35 to 45% narrower than by G₀W₀ in our tests."], "structure": {"cell": {"a": 6.82, "b": 8.642, "c": 12.656, "alpha": 103.23, "beta": 101.88, "gamma": 92.96}, "sites": [["C", "2i", -0.0165, 0.2076, 0.0657], ["C", "2i", 0.0464, 0.8723, 0.7602], ["C", "2i", 0.0753, 0.1516, 0.1568], ["C", "2i", 0.0885, 0.2266, 0.9856], ["C", "2i", 0.174, 0.1636, 0.4309], ["C", "2i", 0.2423, 0.0536, 0.4902], ["C", "2i", 0.2739, 0.1162, 0.1677], ["C", "2i", 0.2927, 0.635, 0.5426], ["C", "2i", 0.2874, 0.1911, -0.0032], ["C", "2i", 0.3084, 0.3732, 0.5676], ["C", "2i", 0.3343, 0.4537, 0.8183], ["C", "2i", 0.3465, 0.1086, 0.6042], ["C", "2i", 0.3178, 0.5685, 0.2264], ["C", "2i", 0.3793, 0.1364, 0.0879], ["C", "2i", 0.4718, 0.3497, 0.7585], ["H", "2i", 0.0145, 0.2666, 0.9137], ["H", "2i", 0.1045, 0.7608, 0.7255], ["H", "2i", 0.172, 0.7653, 0.9436], ["H", "2i", 0.1752, 0.9617, 0.7995], ["H", "2i", 0.1296, 0.6322, 0.5274], ["H", "2i", 0.1813, 0.394, 0.7972], ["H", "2i", 0.2252, 0.6503, 0.2682], ["H", "2i", 0.2478, 0.5333, 0.1375], ["H", "2i", 0.3307, 0.5697, 0.7984], ["H", "2i", 0.3475, 0.071, 0.2371], ["H", "2i", 0.3361, 0.599, 0.4634], ["H", "2i", 0.3648, 0.7523, 0.5902], ["H", "2i", 0.3206, 0.4608, 0.2573], ["H", "2i", 0.3697, 0.2049, 0.9342], ["H", "2i", 0.3917, 0.4741, 0.908], ["H", "2i", 0.4872, 0.2435, 0.7909], ["H", "2i", 0.4665, 0.8929, 0.9033], ["O", "2i", 0.3594, 0.5271, 0.612], ["O", "2i", 0.4039, 0.0263, 0.6691], ["N", "2i", 0.0652, 0.0746, 0.3326], ["N", "2i", 0.0696, 0.916, 0.3309], ["N", "2i", 0.1754, 0.9036, 0.4258], ["N", "2i", 0.2067, 0.3235, 0.4642], ["N", "2i", 0.3743, 0.2788, 0.6389]], "relaxed_in": "r²SCAN+rVV10", "starting_structure": "a measured one from the Crystallography Open Database"}, "values": {"mean_charges_e": {"C": 0.37, "H": 0.05, "O": -1.2, "N": -0.82}, "charges_of_unlike_sites_e": {"C1": -0.03, "C2": 0.37, "C3": -0.03, "C4": -0.03, "C5": 1.05, "C6": 0.49, "C7": -0.04, "C8": 0.38, "C9": -0.05, "C10": 1.83, "C11": -0.02, "C12": 1.42, "C13": -0.03, "C14": -0.04, "C15": 0.33, "H1": 0.06, "H2": 0.07, "H3": 0.03, "H4": 0.09, "H5": 0.08, "H6": 0.03, "H7": 0.04, "H8": 0.01, "H9": 0.03, "H10": 0.1, "H11": 0.06, "H12": 0.1, "H13": 0.04, "H14": 0.03, "H15": 0.01, "H16": 0.07, "H17": 0.03, "O1": -1.16, "O2": -1.23, "N1": -0.9, "N2": -0.09, "N3": -0.6, "N4": -1.31, "N5": -1.21}, "mean_basin_volumes_Å3": {"C": 9.0, "H": 6.6, "O": 15.1, "N": 12.9}}, "ground_state": {"method": "r²SCAN+rVV10", "program": "our DFT code", "energy_above_hull_meV_per_atom": 220, "magnetic_order": "none"}, "notes_on_the_results": {"notes": ["The basins leave out 3% of the cell, where the density is under 0.001 electrons per bohr³.", "The remaining notes are on the crystal's structure and ground state.", "Its volume ends 8% smaller than in the measured structure from which it began. The calculation leaves out thermal and zero-point expansion."]}, "run_times": {"this_property": ["Our DFT code, r²SCAN+rVV10 single point with Bader charges (78 atoms, 72 k-points): 47 s on 16 vCPUs (Intel Xeon)."]}}